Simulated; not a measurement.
{"formula": "KNaCmTaO5", "space_group": "P4/nmm", "property": "refractive index and optical absorption", "method": {"name": "r²SCAN by independent particles, moved to HSE06's gap, without excitons, local fields, phonons or spin–orbit coupling", "program": "dft", "known_error": "We have no test on magnets, and in our tests on 54 other crystals with direct gaps over 1.2 eV, it missed the refractive index measured below the gap by 3% on average."}, "notes": ["In a magnet one shift for all transitions is crude, and those within an ion's own shell, which colour many such crystals, are missing. If p, d or f levels of Cm form a band edge, spin–orbit coupling mixes them, which can brighten a weak or forbidden transition, though not one that parity forbids, and can shrink the spread between polarisations. r²SCAN misplaces the f levels of Cm, so the transitions from or to them are unreliable.", "Spin–orbit coupling, which is left out, narrows the band gap by an estimated 0.28 eV, and may move the onsets by as much.", "The onsets share the error of HSE06's gap. We have no test on such magnets, and in our tests on four magnetic dioxides of actinides HSE06 missed the measured gap by 0.3 eV on average.", "The remaining notes are on the crystal's structure and ground state.", "Nearly all the compounds of Cm from which the hull is built are copies of like elements' compounds, so a missing competing phase is likelier than usual.", "In a wide-gap oxide of Ti, V, Nb, Ta, Mo or W, the gap in r²SCAN is typically 0 to 15% below the measured edge of absorption, by our tests.", "With spin–orbit coupling a gap in r²SCAN is usually too narrow, so it needn't be nearer the real one than the gap without.", "r²SCAN can choose the wrong magnetic order, or give one to a crystal that really has none."], "structure": {"origin_choice": 2, "cell": {"a": 5.725, "c": 8.227}, "sites": [["K", "2a", 0.75, 0.25, 0], ["Na", "2c", 0.25, 0.25, 0.2418], ["Cm", "2b", 0.75, 0.25, 0.5], ["Ta", "2c", 0.25, 0.25, 0.7423], ["O", "2c", 0.25, 0.25, 0.966], ["O", "8j", 0.0195, 0.0195, 0.6716]], "relaxed_in": "r²SCAN", "starting_structure": "a guess, made by putting other elements into another crystal's structure, with its cell estimated from like compounds, by learned potentials and a fit to DFT's volumes"}, "values": {"refractive_index_at_long_wavelengths": 1.86, "electronic_permittivity": 3.46, "refractive_index_at_589_nm": 1.89, "refractive_index_at_589_nm_by_polarisation": {"across c": 1.89, "along c": 1.88}, "birefringence_at_long_wavelengths": 0.011, "birefringence_at_589_nm": 0.014, "abbe_number": 42, "onset_of_direct_absorption_at_1_per_μm_eV": 5.21, "onset_above_band_gap_eV": 0.9, "onset_of_direct_absorption_at_10_per_μm_eV": 5.99, "direct_absorption_at_589_nm_per_μm": 0, "efficiency_of_an_ideal_solar_cell_0.5_μm_thick_by_direct_absorption_percent": 0.0}, "ground_state": {"method": "r²SCAN", "program": "dft", "energy_above_hull_meV_per_atom": 0, "magnetic_order": "antiferromagnetic"}, "notes_on_the_results": {"notes": ["Every transition is moved up by 1.31 eV, which makes the least direct gap 4.32 eV, as in HSE06. That is also its band gap, to within 0.02 eV.", "The transition across r²SCAN's least direct gap, at Z, is forbidden or nearly so: its Kane energy 2|p|²/m is under 0.01 eV. The first transition at that point whose mean Kane energy is 1 eV or more lies 2.13 eV higher.", "Direct absorption that is under 1 per μm, but can still matter in a thick piece, begins at the least direct gap of 4.32 eV.", "Some polarisation reaches 1 per μm at 5.16 eV, and at 5.54 eV all of them do, a spread of 0.38 eV. By axis, it is first reached at 5.16 eV across c and 5.54 eV along c.", "Up to 11 eV, the mean ε₂, smoothed by 0.1 eV, has peaks of 4.8 at 8.7 eV, 4.4 at 9.9 eV and 5.0 at 10.5 eV."]}, "run_times": {"this_property": ["HSE06 single point (18 atoms, 32 k-points, spin-polarised): 3.6 min on 16 vCPUs (Intel Xeon).", "r²SCAN single point with independent-particle optics (18 atoms, 150 k-points, 91 empty bands, k·p interpolation between the k-points, spin-polarised): 30 min on 4 vCPUs (Intel Xeon).", "r²SCAN single point with independent-particle optics (18 atoms, 150 k-points, 1 k-point for the optics, 64 empty bands, spin-polarised): 48 s on 16 vCPUs (Intel Xeon).", "Together these used 3.1 vCPU-hours."]}}